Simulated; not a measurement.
{"formula": "ZnP2", "space_group": "P2_1/c", "property": "point defect", "of": {"defect": "Si on P's site", "site": ["P", "4e", 0.0766, 0.744, 0.8948]}, "method": {"name": "r²SCAN supercell at one k-point, searched from several starting structures in PBEsol, corrected for its size, and set against HSE06's band edges, with the energies of the states that are stable or nearly so from a larger supercell of 96 atoms", "program": "VASP 6.6.1, with our DFT code for the band edges and the permittivity, and pydefect 0.10.1 for the correction", "known_error": "Twenty-four acceptors' levels were 0.26 eV from measured ones on average, and mostly too deep; formation energies were 0.5 eV off for Schottky and Frenkel pairs, nearly all in halides, and a like calculation of neutral oxygen vacancies was 0.8 eV off; those tests had no larger supercell, with which 21 acceptors' error fell from 0.22 to 0.16 eV."}, "notes": ["Only the nearest neighbours are listed, so longer bonds may be left out. An element's sites are numbered in the order in which the structure lists them."], "caution": "Some of these results are doubtful; see the notes after them.", "values": {"host_band_gap_eV": 1.45, "stable_charges": null, "transition_levels": [{"charges": "0/-1", "above_valence_band_eV": 0.93, "below_conduction_band_eV": 0.52}], "formation_energy_with_fermi_level_at_valence_band_top_eV": {"0": 1.28, "-1": 2.21}, "formation_energy_with_fermi_level_in_mid_gap_eV": 1.28, "growth_for_these_energies": {"favours_the_defect": "most", "chemical_potentials_from_elements_at_0_K_eV": {"Si": -0.63, "P": -0.4}, "in_equilibrium_with": ["solid Zn₃P₂ from the Materials Project", "solid ZnSiP₂ from the Materials Project"]}, "unpaired_electrons": {"0": 1, "-1": 0}, "capture_of_a_carrier": {"charge_before": -1, "captures": "hole", "zero_phonon_line_eV": 0.93, "relaxation_energy_eV": 0.13, "mean_phonon_energy_meV": 33, "huang_rhys_factor": null, "classical_barrier_to_nonradiative_capture_eV": null, "emission_peak_if_radiative_eV": 0.79, "emission_width_at_300_K_eV": 0.21}}, "structure": {"cell": {"a": 8.811, "b": 7.264, "c": 7.533, "beta": 102.34}, "sites": [["Zn", "4e", 0.082, 0.2471, 0.3945], ["Zn", "4e", 0.3923, 0.5962, 0.2243], ["P", "4e", 0.0766, 0.744, 0.8948], ["P", "4e", 0.2351, 0.5191, 0.44], ["P", "4e", 0.242, 0.5157, 0.9282], ["P", "4e", 0.3756, 0.573, 0.7165]], "relaxed_in": "r²SCAN", "starting_structure": "a calculated one from the Materials Project"}, "ground_state": {"method": "r²SCAN", "program": "our DFT code", "energy_above_hull_meV_per_atom": 0, "magnetic_order": "none"}, "notes_on_the_results": {"notes": ["Charges from +1 to −1 were calculated, in a supercell of 48 atoms whose images lie 10.3 Å apart. There, at one mean-value k-point, away from Γ, VASP relaxed 28 defect structures with PBEsol, and then, with r²SCAN, the best at each charge that the defect held. A relaxation stops, often at its first step in the second functional, once it is predicted to gain under 4 meV more in the first or 8 meV in the second, and that gain is counted. One that runs out of steps may have up to 50 meV left. The size correction (after Kumagai and Oba) uses a static permittivity of 9.7 to 10.9 by axis. Each of three sites of P had its own search through the charges. The numbers here are for the site P1, on which the defect costs least in r²SCAN, to within 0.05 eV, at a charge of 0. Of the four sites that P has, only three were calculated.", "Aligned by the mean electrostatic potential, HSE06's valence-band top lies 0.29 eV below r²SCAN's, and its conduction-band bottom 0.17 eV above r²SCAN's, whose gap is 0.98 eV with the supercell's settings. Unless it is said below, a deep level stays put while those edges move, so its depth changes by that edge's shift.", "With r²SCAN, VASP also relaxed the states that are stable or nearly so in a larger supercell, of 96 atoms whose images lie 12.6 Å apart, and corrected them likewise. That changed their energies by −0.07 eV at +1, −0.03 eV at 0 and −0.01 eV at −1. The results include those changes, while the structures, the relaxation that follows a capture and any other state's energy are the first cell's. Counting from the valence-band top, the first cell alone gave (0/−1) at 0.91 eV.", "It isn't known whether the defect can turn positive.", "At a charge of −1, it has 2 P at 2.23 to 2.26 Å and 2 Zn at 2.31 Å, where P had 2 P at 2.19 Å and 2 Zn at 2.33 Å. At a charge of 0, with one unpaired electron and 59% of the atoms' spin on one Si, two P and one Zn, it has 2 P at 2.23 Å and 2 Zn at 2.37 Å, where P had 2 P at 2.19 Å and 2 Zn at 2.33 Å.", "At a charge of −1 the defect can capture a hole from the valence-band top, which frees 0.93 eV. The atoms then move, by 1.5 amu^½ Å in mass-weighted distance, and give 0.13 eV to phonons, so the emission peaks at 0.79 eV. By the forces that set off that motion, the phonons' mean energy is 33 meV. That makes the band 0.16 eV wide at half its height in the cold, and 0.21 eV at 300 K. The classical barrier to capture and the Huang–Rhys factor are too sensitive to the small forces that were left on the initial structure to be given. Any error in HSE06's gap passes into these energies. Stiff modes rule the phonons' mean energy, so a Huang–Rhys factor made from it would be a lower bound. In our tests in GaN, this method's emission peaks were 0.15 to 0.9 eV too low.", "The levels on the other sites are only for information, and are from r²SCAN's energies in the first supercell, counted from HSE06's valence-band top. On P4 it costs 0.21 eV less in mid-gap, and has (0/−1) shallow, about 0.057 eV from the valence-band top by a hydrogen-like model. On P3 it costs 0.11 eV less in mid-gap, and has (0/−1) at 0.21 eV.", "This method gives each carrier all of its band edge's move from r²SCAN to HSE06, or none of it, though a carrier may really take a part. Carriers that several atoms near the defect share, or that spread widely only in the larger supercell, are given none, which may leave the calculated state too low at a charge of 0. Carriers in a wide orbital are given all of it, which raises the calculated state by 0.6 eV at a charge of +1, and may be too much. So the energy at a charge of +1 turns on that, and isn't settled. That leaves the list of stable charges unsettled.", "These numbers aren't settled, and are only for information. The charges that came out stable are 0 and −1. With the Fermi level at the valence-band top, the formation energy came out at 1.50 eV at a charge of +1.", "Another form of this crystal is 1 meV per atom lower, so this one may be unstable to a distortion that this supercell can't hold.", "The remaining notes are on the crystal's structure and ground state.", "At its size, the gap in r²SCAN is typically 20 to 40% too narrow, by our tests, and can be under half the real one."]}, "run_times": {"this_property": ["Our DFT code, r²SCAN single point (24 atoms, 24 k-points): 12 s on 4 vCPUs (AMD EPYC).", "Our DFT code, HSE06 single point with band energies (24 atoms, 36 k-points, bands at 2 k-points): 2.0 min on 32 vCPUs (AMD EPYC).", "Our DFT code, r²SCAN single point with band energies (24 atoms, 40 k-points, bands at 4 k-points): 10 s on 16 vCPUs (AMD EPYC).", "Our DFT code, r²SCAN DFPT Γ-point phonons, permittivity and Born charges with their ground state (24 atoms, 54 k-points, 250-point k-mesh for the density and further k-points of its own for the field's response): 8.6 min on 16 vCPUs (AMD EPYC).", "pydefect, finite-size charge corrections, 30 runs: 2 to 3 s each on 4 vCPUs (AMD EPYC), summing to 77 s.", "Its runs, timed or not, include those on the perfect crystal, and any on an element, but not those behind its hull of competing phases."]}}